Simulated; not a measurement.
{"material": "amorphous Si₇₉B₁₃Al₈ oxide", "family": "silicate glasses and oxynitrides", "design": {"base": "Si", "second": "Al", "second_percent": 8, "third": "B", "third_percent": 13, "fourth": null, "fourth_percent": 0, "nitrogen": 0}, "nominal_atomic_percent": {"Al": 2.76, "B": 4.49, "O": 65.46, "Si": 27.29}, "method": "One cell of this glass, which learned potentials quenched from the melt and DFT then relaxed. One cell's values scatter about the glass's. Springs kept the hot anions from pairing. So fast a quench leaves more disorder than a real glass has, and the composition may really crystallise or unmix. VASP then calculated the cells in r²SCAN+rVV10 at one k-point, without spin. A cell counts as relaxed if no force is over 0.15 eV/Å. A learned potential proposes how the ions follow a strain or a field, and directions in which it slides are pinned. That can leave one cell's modulus a fifth too high. The moduli are Voigt's averages, an upper bound. Neighbours are counted within 1.32 times the cation's usual distance to its three nearest anions, and their means are over the cations. The mean bond length averages each kind of bond's median. The formation energy is from the elements' crystals and molecules, whose runs had their own cutoff and k-meshes, with no correction. The electrons' responses are plain r²SCAN's. The spectrum is of independent electrons on a finer mesh, with the empty bands raised by HSE06's shift. Tauc's line is fitted where α is 30,000 to 200,000 per cm, and no gap is given where it ends well below the cells' lowest transitions. The index is at 633 nm, from ε∞ in a finite field, with that spectrum's dispersion.", "check_against_measurements": {"summary": "Against measurements on dense films and bulk glasses of oxides and oxynitrides, this method's mean error, and its root-mean-square error in a change, were: density 1% low and 5% (45 cases); Young's modulus 18% low and 21% (29 cases); index 1% high and 3% (34 cases); dielectric constant κ 3% low and 37% (76 cases); Tauc gap 13% low and 23% (31 cases, and 1 with no value). Over amorphous materials of all sorts, they were 1% high and 2% for 50 bond lengths, and 1% high and 13% for 53 coordination numbers. No formation energy or thermal conductivity was compared.", "properties": {"density": {"bar": "met", "least_change_taken_as_resolved": "12%"}, "Young's modulus": {"bar": "missed, with an error in a change of 21% (23% among films), against a bar of 11% and 64% for predicting no change", "least_change_taken_as_resolved": "26%"}, "refractive index": {"bar": "missed, with an error in a change of 4.1% among films, against a bar of 3.5% and 19% for predicting no change", "least_change_taken_as_resolved": "7%"}, "dielectric constant κ": {"bar": "missed, with an error in a change of 37% (45% among films), against a bar of 15% and 90% for predicting no change", "least_change_taken_as_resolved": "57%"}, "Tauc gap": {"bar": "missed, with an error in a change of 23%, against a bar of 9% and 39% for predicting no change", "least_change_taken_as_resolved": "26%"}, "mean bond length": {"bar": "missed, with an error in a change of 2.7% among films, against a bar of 2% and 22% for predicting no change", "least_change_taken_as_resolved": "4%"}, "mean coordination number": {"bar": "missed, with an error in a change of 13% (15% among films), against a bar of 10% and 69% for predicting no change", "least_change_taken_as_resolved": "17%"}}}, "atoms_in_the_cell": {"Al": 3, "B": 5, "O": 66, "Si": 27}, "density_g_per_cm3": 2.267, "youngs_modulus_gpa": 68.312, "mean_coordination": 3.857, "mean_bond_length_angstrom": 1.598, "formation_energy_ev_per_atom": -2.972, "static_dielectric_constant": 3.979, "refractive_index": 1.481, "tauc_gap_ev": 7.997, "bulk_modulus_gpa": 33.405, "shear_modulus_gpa": 29.466, "electronic_dielectric_constant": 2.171, "hse06_gap_between_levels_at_gamma_ev": 7.131, "failures": [], "structure_from_the_learned_potential": {"cubic_cell_side_angstrom": 11.277, "positions_angstrom": {"Al": [[8.225, 5.964, 8.426], [1.81, 4.479, 6.495], [8.135, 5.002, 11.0]], "B": [[6.997, 0.744, 8.263], [2.146, 11.063, 5.585], [1.396, 1.724, 6.817], [7.469, 2.0, 2.249], [5.902, 2.643, 7.109]], "O": [[0.778, 9.393, 1.463], [0.246, 4.902, 5.969], [2.383, 3.186, 10.091], [0.18, 4.492, 9.136], [2.456, 5.431, 7.751], [2.933, 3.824, 5.387], [11.012, 7.324, 2.781], [5.547, 9.176, 7.504], [5.177, 5.181, 5.091], [1.278, 0.143, 11.097], [2.737, 6.34, 10.246], [2.014, 9.017, 10.439], [1.868, 8.534, 3.723], [5.833, 10.425, 1.266], [1.008, 11.089, 4.814], [5.382, 9.317, 10.156], [7.867, 9.39, 6.391], [2.078, 7.147, 1.524], [9.939, 0.138, 10.63], [0.009, 7.171, 8.866], [9.734, 9.34, 9.123], [6.543, 7.974, 0.836], [9.309, 3.649, 5.22], [8.502, 1.673, 1.411], [0.121, 1.657, 6.394], [4.33, 0.677, 2.841], [3.963, 7.508, 4.895], [6.227, 2.085, 1.728], [5.403, 3.469, 8.089], [9.159, 5.3, 7.186], [2.362, 0.82, 6.504], [10.305, 8.39, 6.761], [9.889, 10.859, 5.919], [8.188, 0.211, 8.678], [6.961, 1.806, 7.41], [9.281, 5.985, 9.927], [10.213, 1.415, 4.077], [9.574, 6.193, 4.713], [3.76, 2.411, 1.001], [7.426, 7.422, 8.107], [0.221, 1.857, 9.434], [4.784, 4.115, 10.587], [4.822, 5.98, 8.718], [3.06, 10.06, 5.467], [2.613, 4.711, 0.898], [8.421, 7.254, 2.556], [7.822, 9.934, 10.846], [5.893, 6.747, 3.111], [9.881, 3.533, 2.607], [9.232, 3.742, 0.001], [11.063, 2.042, 0.76], [6.426, 7.395, 5.656], [5.802, 0.243, 8.717], [3.056, 7.924, 8.241], [5.376, 2.691, 5.863], [7.207, 5.51, 1.06], [7.099, 4.928, 9.484], [3.474, 10.394, 8.69], [9.488, 8.806, 4.325], [4.379, 9.412, 3.269], [4.537, 3.241, 3.43], [1.672, 2.895, 7.584], [0.946, 9.541, 8.14], [7.744, 2.315, 3.56], [3.242, 10.296, 1.087], [0.352, 5.983, 11.242]], "Si": [[9.939, 5.038, 5.805], [1.823, 10.033, 0.405], [2.367, 9.232, 8.872], [9.287, 2.748, 3.912], [10.876, 8.618, 8.246], [10.93, 5.887, 9.789], [9.686, 2.776, 1.177], [1.082, 8.092, 2.394], [6.407, 9.409, 0.134], [6.995, 6.851, 1.919], [3.306, 8.878, 4.356], [11.253, 1.023, 10.805], [8.883, 10.541, 9.803], [1.942, 6.073, 0.341], [4.47, 3.731, 4.97], [4.713, 2.146, 2.286], [6.792, 8.307, 6.939], [4.457, 10.523, 2.109], [1.096, 3.165, 9.136], [10.919, 0.598, 5.25], [3.398, 3.611, 0.006], [9.622, 7.353, 3.611], [3.248, 6.4, 8.71], [5.071, 10.081, 8.755], [5.37, 6.711, 4.651], [9.368, 9.343, 5.832], [5.491, 4.601, 9.22]]}}, "structure_relaxed_by_dft": {"cubic_cell_side_angstrom": 11.26, "positions_angstrom": {"Al": [[8.211, 5.968, 8.42], [1.807, 4.478, 6.49], [8.121, 4.991, 10.973]], "B": [[7.0, 0.75, 8.262], [2.158, 11.046, 5.586], [1.399, 1.729, 6.809], [7.453, 1.991, 2.244], [5.888, 2.635, 7.089]], "O": [[0.78, 9.391, 1.471], [0.247, 4.911, 5.964], [2.367, 3.179, 10.079], [0.171, 4.491, 9.123], [2.457, 5.424, 7.745], [2.918, 3.815, 5.375], [10.993, 7.305, 2.768], [5.532, 9.173, 7.49], [5.182, 5.152, 5.102], [1.293, 0.154, 11.073], [2.742, 6.338, 10.233], [1.999, 9.004, 10.418], [1.854, 8.515, 3.738], [5.833, 10.396, 1.276], [1.028, 11.091, 4.795], [5.355, 9.3, 10.143], [7.856, 9.381, 6.378], [2.092, 7.151, 1.527], [9.932, 0.122, 10.637], [0.023, 7.165, 8.853], [9.719, 9.318, 9.105], [6.513, 7.94, 0.828], [9.3, 3.645, 5.216], [8.492, 1.676, 1.4], [0.127, 1.664, 6.376], [4.322, 0.665, 2.848], [3.952, 7.475, 4.9], [6.211, 2.074, 1.721], [5.392, 3.484, 8.055], [9.143, 5.309, 7.18], [2.367, 0.819, 6.513], [10.287, 8.365, 6.739], [9.892, 10.839, 5.906], [8.193, 0.216, 8.674], [6.949, 1.808, 7.402], [9.268, 5.986, 9.918], [10.201, 1.414, 4.056], [9.548, 6.184, 4.7], [3.75, 2.39, 0.992], [7.414, 7.427, 8.11], [0.208, 1.849, 9.41], [4.772, 4.104, 10.56], [4.825, 5.99, 8.703], [3.061, 10.031, 5.482], [2.616, 4.703, 0.901], [8.4, 7.234, 2.539], [7.807, 9.898, 10.824], [5.881, 6.716, 3.114], [9.856, 3.54, 2.598], [9.225, 3.736, 11.243], [11.058, 2.047, 0.759], [6.418, 7.377, 5.656], [5.808, 0.245, 8.718], [3.045, 7.924, 8.218], [5.345, 2.657, 5.847], [7.189, 5.479, 1.053], [7.089, 4.924, 9.466], [3.462, 10.397, 8.68], [9.466, 8.794, 4.305], [4.364, 9.381, 3.27], [4.522, 3.24, 3.413], [1.667, 2.904, 7.573], [0.941, 9.54, 8.113], [7.73, 2.313, 3.555], [3.247, 10.273, 1.082], [0.357, 5.981, 11.235]], "Si": [[9.921, 5.039, 5.798], [1.826, 10.022, 0.404], [2.358, 9.233, 8.854], [9.274, 2.748, 3.906], [10.863, 8.606, 8.223], [10.918, 5.888, 9.78], [9.677, 2.778, 1.168], [1.081, 8.084, 2.397], [6.389, 9.381, 0.133], [6.972, 6.823, 1.911], [3.298, 8.851, 4.367], [11.24, 1.02, 10.789], [8.876, 10.518, 9.795], [1.951, 6.071, 0.348], [4.455, 3.712, 4.96], [4.698, 2.132, 2.281], [6.779, 8.303, 6.933], [4.454, 10.494, 2.113], [1.084, 3.161, 9.121], [10.913, 0.601, 5.23], [3.39, 3.597, 0.004], [9.601, 7.34, 3.593], [3.247, 6.404, 8.695], [5.057, 10.077, 8.744], [5.362, 6.684, 4.655], [9.355, 9.328, 5.815], [5.481, 4.6, 9.197]]}}, "run_times": ["melt and quench on the learned potential PET-MAD-S 1.6 (with VASP's single points, to correct its pressure), 6 runs (99 to 101 atoms): 3,811 to 7,491 s each on 4 vCPUs (AMD EPYC, Intel Xeon).", "r²SCAN+rVV10 relaxation in VASP, 6 runs (99 to 101 atoms): 210 to 999 s each on 16 vCPUs (AMD EPYC, Intel Xeon).", "r²SCAN response to a field in VASP, 4 runs (99 to 101 atoms): 1,143 to 1,663 s each on 16 vCPUs (AMD EPYC).", "r²SCAN response to a field in VASP (again, by damped steps, as the Born charges had missed their sum rule), 3 runs (99 to 101 atoms): 1,218 to 2,412 s each on 16 vCPUs (AMD EPYC, Intel Xeon).", "r²SCAN+rVV10 force constants in VASP, 4 runs (99 to 101 atoms): 699 to 860 s each on 16 vCPUs (AMD EPYC, Intel Xeon).", "r²SCAN+rVV10 elastic constants in VASP, 6 runs (99 to 101 atoms): 517 to 1,302 s each on 16 vCPUs (AMD EPYC, Intel Xeon).", "HSE06 levels in VASP, 4 runs (99 to 101 atoms): 117 to 181 s each on 16 vCPUs (AMD EPYC, Intel Xeon).", "r²SCAN optical spectrum in VASP, 4 runs (99 to 101 atoms): 416 to 718 s each on 16 vCPUs (AMD EPYC, Intel Xeon)."]}